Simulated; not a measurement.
{"formula": "LiAc2IrO6", "space_group": "P2_1/c", "property": "plasma frequency and Fermi velocity", "method": {"name": "r²SCAN", "program": "The DFT code and BoltzTraP2 26.3.1", "known_error": "In our tests on 28 metals, its plasma frequencies missed the measured ones by 13% in the median and were mostly too high, most of all in the magnets Fe and FeSn, at 1.7 and 2.6 times the measured."}, "notes": ["BoltzTraP2 interpolated the bands from 588 irreducible k-points. The sums over the Fermi surface are at 300 K, without spin–orbit coupling. The plasma frequency is Drude's, unscreened. All electrons are taken to have one mean free path λ, which isn't calculated. Correlations that make electrons heavier are left out.", "These are the figures of the magnetic order that is given, and can change much with that order.", "The remaining notes are on the crystal's structure and ground state.", "The ground state's two gaps alone don't show whether spin–orbit coupling has inverted the bands.", "Without a U, r²SCAN can turn an insulating oxide or halide with moments into a metal.", "The magnetic orders were compared without spin–orbit coupling, which is strong on Ir, and can change which is lowest.", "r²SCAN can give a metal moments that are too large, or that the real one lacks, and can choose the wrong order."], "caution": "Some of these results are doubtful; see the notes after them.", "structure": {"cell": {"a": 5.692, "b": 5.597, "c": 9.838, "beta": 125.63}, "sites": [["Li", "2a", 0, 0, 0], ["Ac", "4e", 0.2513, 0.0201, 0.7487], ["Ir", "2d", 0.5, 0, 0.5], ["O", "4e", 0.2017, -0.0021, 0.2566], ["O", "4e", 0.2637, 0.7226, 0.0297], ["O", "4e", 0.3087, 0.2367, 0.0292]], "relaxed_in": "r²SCAN", "starting_structure": "a guess, made by putting other elements into another crystal's structure, and relaxing or resizing it with learned potentials"}, "values": {"plasma_frequency_eV": 0.36, "rms_fermi_velocity_1e5_m_per_s": 0.76, "resistivity_times_mean_free_path_1e-16_ohm_m2": 314, "lowest_plasma_frequency_eV": 0.3, "highest_plasma_frequency_eV": 0.4, "resistivity_times_mean_free_path_along_best_axis_1e-16_ohm_m2": 251, "resistivity_times_mean_free_path_along_worst_axis_1e-16_ohm_m2": 443, "spin_polarisation_of_current_percent": -100}, "ground_state": {"method": "r²SCAN", "program": "dft", "energy_above_hull_meV_per_atom": 0, "magnetic_order": "ferromagnetic"}, "notes_on_the_results": {"notes": ["The plasma frequency is 0.40 eV normal to the ab plane, 0.38 along b and 0.30 along a, with a root mean square of 0.36.", "The resistivity times λ is 251 × 10⁻¹⁶ Ω m² at 3° from the normal to the ab plane, 303 along b and 443 at 3° from a, with a harmonic mean of 314.", "The mean plasma frequency is 0.00 eV for the majority spin and 0.36 eV for the minority spin, which add in squares. In these sums the two spins have 0.00 and 0.11 states per eV and atom. With one relaxation time, the current's spin polarisation is 100%, in favour of the minority spin.", "In this method it has few carriers, whose number rests on a slight overlap of the bands, so these figures are only rough.", "The remaining notes are on the crystal's structure and ground state.", "By the formula's charges, its Ir has four 5d electrons, and in an octahedron spin–orbit coupling usually leaves such an ion with no moment (J = 0). So the real crystal may well have no moments on Ir, and no order of them. In our tests K₂OsBr₆ and Ba₂YIrO₆ kept their moments even with the coupling, though both are really non-magnetic (Warzanowski et al., doi:10.1103/PhysRevB.108.125120, 2023; and Hammerath et al., arXiv:1707.06027, 2017)."]}, "run_times": {"this_property": ["r²SCAN single point with band energies, 5 runs (20 atoms, 512 k-points, spin-polarised): from 3.5 min to 5.2 min (both of those: bands at 320 k-points) on 16 vCPUs (Intel Xeon), summing to 21 min.", "BoltzTraP2, band interpolation and Boltzmann transport, 3 runs (20 atoms, 8 bands): from 4 s (84 irreducible k-points) to 4 s (588 irreducible k-points) on 4 vCPUs (AMD EPYC), summing to 12 s.", "Together these used 5.7 vCPU-hours."]}}